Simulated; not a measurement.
{"formula": "FeRu6Al5", "space_group": "Cmmm", "property": "altermagnetism and spin splitting", "method": {"name": "r²SCAN", "program": "dft", "known_error": "Its classing of a given order agreed with a second analysis for all 137 antiferromagnets in our tests, so it is as sure as the calculated order and structure."}, "notes": ["The remaining notes are on the crystal's structure and ground state.", "r²SCAN puts the magnetic metals Cr, Fe and Co too low in energy beside many of their compounds, so one that has been made can seem unstable, most of all where that element is among its competing phases.", "r²SCAN can give a metal moments that are too large, or that the real one lacks, and can choose the wrong order."], "values": {"is_altermagnet": false, "largest_spin_moment_within_a_sphere_μB": 2.88}, "structure": {"cell": {"a": 4.208, "b": 12.625, "c": 5.95}, "sites": [["Fe", "2a", 0, 0, 0], ["Ru", "4l", 0, 0.5, 0.2463], ["Ru", "8n", 0, 0.1649, 0.2498], ["Al", "2d", 0, 0, 0.5], ["Al", "4i", 0, 0.3324, 0], ["Al", "4j", 0, 0.3342, 0.5]], "relaxed_in": "r²SCAN", "starting_structure": "a guess, made by putting other elements into another crystal's structure, and relaxing or resizing it with learned potentials"}, "ground_state": {"method": "r²SCAN", "program": "dft", "energy_above_hull_meV_per_atom": 4, "magnetic_order": "antiferromagnetic"}, "notes_on_the_results": {"notes": ["In the calculated order, spins are parallel out to 4.21 Å, and opposed in all of the Fe–Fe pairs at 5.95 Å and in all at 6.65 Å. The real crystal's pattern can be another.", "It isn't an altermagnet, since a translation takes one spin's atoms to the other's, which makes the two spins' bands the same at every k-point. None of the orders that were searched is one."]}}